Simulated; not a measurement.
{"formula": "Y4RhSn8", "space_group": "Pmm2", "property": "orbital make-up of the electronic states", "method": {"name": "r²SCAN, with Löwdin's projections of the states", "program": "our DFT code", "known_error": "In our tests on 61 crystals, our DFT code and VASP agreed within 0.05 eV on a centre and 1 point on a share nine times in ten, but another choice of orbitals often changes a share by 10 to 60% of itself, and typically moves a centre by 0.1 eV, or by 0.3 for an early metal's d and 0.7 for a metal's p."}, "notes": ["Our DFT code projects the states on free atoms' orbitals, made orthogonal by Löwdin's method, and our own script averages over energy, so counts and shares are approximate.", "A shell's centre is the mean energy of the middle 80% of its filled states, over all its element's atoms, and its marks are the means around their 10% and 90% points. Its count includes its share of the bonds, so a formally empty shell has one too.", "Energies are from the Fermi level, and states are counted down to −12 eV, or −17 for Y 4d, Sn 5s and Sn 5p. A shell may have gaps between its marks, so its centre is a mean and needn't be a level. Weight in a distant band can pull a mark far out, and the centre too.", "Densities of states are of both spins, and are converged to about 5%, except beside narrow peaks and in dips. Those at the Fermi level are averaged over about 0.1 eV, so beside a steep edge they take in its tail.", "The rest of the states lies in shells that aren't named, such as most elements' outer s, or in no orbital, as between the atoms. Most metals' empty p shells aren't projected on, so their neighbours' counts and shares take in part of that weight.", "The d shell of Y is wide enough to take in part of the neighbours' states, so its weight in the filled states and at the Fermi level can be too high.", "These states are calculated without spin–orbit coupling, which would split Sn 5p."], "structure": {"cell": {"a": 4.381, "b": 4.431, "c": 17.034}, "sites": [["Y", "1a", 0, 0, 0], ["Y", "1b", 0, 0.5, 0.4884], ["Y", "1c", 0.5, 0, 0.1983], ["Y", "1d", 0.5, 0.5, 0.7033], ["Rh", "1a", 0, 0, 0.7832], ["Sn", "1a", 0, 0, 0.3442], ["Sn", "1a", 0, 0, 0.6342], ["Sn", "1b", 0, 0.5, 0.1609], ["Sn", "1b", 0, 0.5, 0.8632], ["Sn", "1c", 0.5, 0, 0.5213], ["Sn", "1c", 0.5, 0, 0.8648], ["Sn", "1d", 0.5, 0.5, 0.0423], ["Sn", "1d", 0.5, 0.5, 0.3411]], "relaxed_in": "r²SCAN", "starting_structure": "a calculated one from the Alexandria database"}, "values": {"filled_shells": {"Y 4d": {"electrons_per_atom": 2.2, "centre_eV": -2.11, "lower_mark_eV": -6.9, "upper_mark_eV": -0.4}, "Rh 4d": {"electrons_per_atom": 8.5, "centre_eV": -2.67, "lower_mark_eV": -4.5, "upper_mark_eV": -0.9}, "Sn 5s": {"electrons_per_atom": 1.4, "centre_eV": -7.37, "lower_mark_eV": -9.6, "upper_mark_eV": -3.2}, "Sn 5p": {"electrons_per_atom": 2.7, "centre_eV": -2.71, "lower_mark_eV": -6.7, "upper_mark_eV": -0.7}}, "states_at_the_fermi_level_per_eV_per_atom": 0.42, "mean_states_per_eV_per_atom_in_ranges_from_the_fermi_level": {"−1.5 to 0 eV": 0.64, "−0.3 to 0 eV": 0.49, "0 to 0.3 eV": 0.36, "0 to 1.5 eV": 0.35}, "shares_at_the_fermi_level_percent": {"Sn 5p": 43, "Y 4d": 38, "Rh 4d": 9, "Sn 5s": 6, "the rest": 3}, "states_at_the_fermi_level_per_eV_per_atom_of_its_element": {"Y 4d": 0.53, "Rh 4d": 0.52, "Sn 5s": 0.04, "Sn 5p": 0.3}}, "ground_state": {"method": "r²SCAN", "program": "our DFT code", "energy_above_hull_meV_per_atom": 34, "magnetic_order": "none"}, "notes_on_the_results": {"notes": ["Within 1.5 eV of the Fermi level the density of states, per eV and atom and averaged over about 0.1 eV, is highest (0.79) at −1.40 eV. Within 1.5 eV of the Fermi level it is lowest (0.23) at +1.00 eV."]}, "run_times": {"this_property": ["Our DFT code, r²SCAN single point with density of states (13 atoms, 192 k-points, 900-point k-mesh for the density of states): 95 s on 16 vCPUs (AMD EPYC)."]}}